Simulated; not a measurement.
{"formula": "NiBi2", "space_group": "C2/m", "property": "shifts of the vibrations at Γ with pressure", "method": {"name": "harmonic modes at Γ, from force constants by displacements in r²SCAN+rVV10, in cells with 2% less and more volume, with the shape and atoms relaxed", "program": "The DFT code, with our own scripts for the modes and their slopes", "known_error": "In our only test on a metal, Sb, the slope was nearly twice the measured one, while in 14 insulators without moments, half of 62 measured slopes, all under 10 cm⁻¹ per GPa, were met within 0.4."}, "notes": ["A Grüneisen parameter is −d ln ν/d ln V, and a slope is that times the frequency over the bulk modulus, both at zero pressure and 0 K.", "In our tests, two codes' Grüneisen parameters differed by up to 0.15 for lines above 170 cm⁻¹, and mostly by up to 0.4 for those from 90 to 150, and none under 90 was compared. For a line near 90 cm⁻¹ that pressure softens fast, they were −5.9 and −4.4.", "In our tests on 20 non-magnetic metals in r²SCAN, 1.5 times the k-points along each axis changed the highest line's Grüneisen parameter by 3% or less in 18, and by 10 and 14% in the other two.", "The cell's angles change too, so the axes' changes needn't add up to the volume's.", "The k-points can move a metal's low modes far: in our tests a denser mesh raised one by half in one metal, and made a large imaginary one real in another.", "The vibrations are calculated without spin–orbit coupling, which can shift them with such heavy atoms.", "The remaining notes are on the crystal's structure and ground state.", "The measured crystal that matches it was made under high pressure, and may be only metastable at normal pressure."], "caution": "Some of these results are doubtful; see the notes after them.", "values": {"highest_mode_slope_cm-1_per_GPa": 2.5, "highest_mode_gruneisen_parameter": 0.6, "least_gruneisen_parameter_of_modes_from_50_cm-1": 0.35, "modes": [{"frequency_cm-1": 54, "symmetry": "Ag", "allowed_in": "Raman", "gruneisen_parameter": 1.4, "slope_cm-1_per_GPa": 1.5, "kinetic_energy_and_motion": "Bi 95%"}, {"frequency_cm-1": 63, "symmetry": "Bg", "allowed_in": "Raman", "gruneisen_parameter": 0.9, "slope_cm-1_per_GPa": 1.1, "kinetic_energy_and_motion": "Bi 95%"}, {"frequency_cm-1": 67, "symmetry": "Bg", "allowed_in": "Raman", "gruneisen_parameter": 1.1, "slope_cm-1_per_GPa": 1.5, "kinetic_energy_and_motion": "Bi 99%"}, {"frequency_cm-1": 67, "symmetry": "Ag", "allowed_in": "Raman", "gruneisen_parameter": 1.3, "slope_cm-1_per_GPa": 1.8, "kinetic_energy_and_motion": "Bi 96%"}, {"frequency_cm-1": 68, "symmetry": "Bu", "allowed_in": "infrared", "gruneisen_parameter": 2.9, "slope_cm-1_per_GPa": 3.8, "kinetic_energy_and_motion": "Bi 88%"}, {"frequency_cm-1": 76, "symmetry": "Bu", "allowed_in": "infrared", "gruneisen_parameter": 1.2, "slope_cm-1_per_GPa": 1.8, "kinetic_energy_and_motion": "Bi 84%, Ni 16%"}, {"frequency_cm-1": 78, "symmetry": "Au", "allowed_in": "infrared", "gruneisen_parameter": 1.4, "slope_cm-1_per_GPa": 2.1, "kinetic_energy_and_motion": "Bi 100%"}, {"frequency_cm-1": 95, "symmetry": "Ag", "allowed_in": "Raman", "gruneisen_parameter": 1.7, "slope_cm-1_per_GPa": 3.2, "kinetic_energy_and_motion": "Bi 99%"}, {"frequency_cm-1": 102, "symmetry": "Ag", "allowed_in": "Raman", "gruneisen_parameter": 1.4, "slope_cm-1_per_GPa": 2.8, "kinetic_energy_and_motion": "Bi 100%"}, {"frequency_cm-1": 126, "symmetry": "Bu", "allowed_in": "infrared", "gruneisen_parameter": 0.9, "slope_cm-1_per_GPa": 2.2, "kinetic_energy_and_motion": "Ni 65%, Bi 35%; stretches Ni–Bi"}, {"frequency_cm-1": 153, "symmetry": "Ag", "allowed_in": "Raman", "gruneisen_parameter": 0.5, "slope_cm-1_per_GPa": 1.4, "kinetic_energy_and_motion": "Ni 91%; stretches Ni–Bi"}, {"frequency_cm-1": 163, "symmetry": "Ag", "allowed_in": "Raman", "gruneisen_parameter": 0.7, "slope_cm-1_per_GPa": 2.2, "kinetic_energy_and_motion": "Ni 98%; stretches Ni–Bi"}, {"frequency_cm-1": 167, "symmetry": "Au", "allowed_in": "infrared", "gruneisen_parameter": 0.6, "slope_cm-1_per_GPa": 2.1, "kinetic_energy_and_motion": "Ni 88%; stretches Ni–Bi"}, {"frequency_cm-1": 176, "symmetry": "Bu", "allowed_in": "infrared", "gruneisen_parameter": 0.35, "slope_cm-1_per_GPa": 1.2, "kinetic_energy_and_motion": "Ni 83%, Bi 17%; stretches Ni–Bi"}, {"frequency_cm-1": 214, "symmetry": "Bg", "allowed_in": "Raman", "gruneisen_parameter": 0.6, "slope_cm-1_per_GPa": 2.5, "kinetic_energy_and_motion": "Ni 94%; stretches Ni–Bi"}], "bulk_modulus_GPa": 51, "percent_change_of_axes_for_1_percent_of_volume": {"a": 0.46, "b": 0.2, "c": 0.28}}, "structure": {"cell": {"a": 12.879, "b": 4.037, "c": 5.511, "beta": 100.43}, "sites": [["Ni", "4i", 0.2306, 0, 0.3489], ["Bi", "4i", 0.1613, 0, 0.82], ["Bi", "4i", 0.412, 0, 0.6926]], "relaxed_in": "r²SCAN+rVV10", "starting_structure": "a measured one from the Crystallography Open Database"}, "ground_state": {"method": "r²SCAN+rVV10", "program": "dft", "energy_above_hull_meV_per_atom": 1, "magnetic_order": "none"}, "notes_on_the_results": {"notes": ["If it's really a metal, free electrons largely hide the infrared lines.", "A separate calculation of its harmonic spectrum, by frozen waves, found no imaginary mode at its own wavevectors."]}, "run_times": {"this_property": ["r²SCAN+rVV10 relaxation in a fixed cell, 7 runs (6 atoms, 672 k-points): from 12 s (2 steps) to 22 s (4 steps) on 16 vCPUs (AMD EPYC), summing to 1.9 min.", "r²SCAN+rVV10 finite-difference Γ-point phonons with their ground state, 3 runs (6 atoms, 672 k-points): 6.2 to 6.9 min each on 16 vCPUs (AMD EPYC), summing to 20 min.", "Together these used 5.7 vCPU-hours."]}}